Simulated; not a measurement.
{"formula": "YRh2PdGa4", "space_group": "R-3m", "property": "Bader charges", "method": {"name": "r²SCAN, with Bader's analysis of the density", "program": "our DFT code", "known_error": "In our tests on over 100 crystals, our DFT code's and VASP's mean charges of an element differed by 0.01 e in the median, and by about 0.3 e at most, in perchlorates, where our DFT code's match a calculation with all the electrons."}, "notes": ["Sites are numbered by element in the order of the structure's list, and are given only where an element's atoms differ by 0.05 e or more.", "A Bader charge is not an oxidation state: in a salt it's usually smaller, and in an alloy it also counts how the atoms share the space.", "Our own script averages the atoms' charges, and gives any maximum of the density on a bond between two like atoms of a non-metal or metalloid to those atoms.", "Electrons between the atoms, as in an electride, count as an atom's unless the density has a maximum there."], "values": {"mean_charges_e": {"Y": 1.67, "Rh": -0.9, "Pd": -0.52, "Ga": 0.17}, "charges_of_unlike_sites_e": {"Ga1": 0.55, "Ga2": -0.21}, "mean_basin_volumes_Å3": {"Y": 16.5, "Rh": 19.5, "Pd": 15.7, "Ga": 15.3}}, "structure": {"cell": {"a": 4.217, "c": 25.799}, "sites": [["Y", "3a", 0, 0, 0], ["Rh", "6c", 0, 0, 0.2322], ["Pd", "3b", 0, 0, 0.5], ["Ga", "6c", 0, 0, 0.1289], ["Ga", "6c", 0, 0, 0.399]], "relaxed_in": "r²SCAN", "starting_structure": "a calculated one from the Alexandria database"}, "ground_state": {"method": "r²SCAN", "program": "our DFT code", "energy_above_hull_meV_per_atom": 98, "magnetic_order": "none"}, "run_times": {"this_property": ["Our DFT code, r²SCAN single point with Bader charges (8 atoms, 722 k-points): 28 s on 4 vCPUs (Intel Xeon)."]}}